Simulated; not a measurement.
{"formula": "MgMo2O4", "space_group": "Cm", "property": "Bader charges", "method": {"name": "r²SCAN+U (U = 2.7 eV on Mo), with Bader's analysis of the density", "program": "our DFT code", "known_error": "In our tests on over 100 crystals, our DFT code's and VASP's mean charges of an element differed by 0.01 e in the median, and by about 0.3 e at most, in perchlorates, where our DFT code's match a calculation with all the electrons."}, "notes": ["Sites are numbered by element in the order of the structure's list, and are given only where an element's atoms differ by 0.05 e or more.", "A Bader charge is not an oxidation state: in a salt it's usually smaller, and in an alloy it also counts how the atoms share the space.", "Our own script averages the atoms' charges, and gives any maximum of the density on a bond between two like atoms of a non-metal or metalloid to those atoms.", "The remaining notes are on the crystal's structure and ground state.", "The gap in r²SCAN+U may be too narrow, but a U on Mo or W can also open a gap in a crystal that is really a metal.", "r²SCAN+U can choose the wrong magnetic order, or give one to a crystal that really has none."], "caution": "The crystal's structure or ground state is in some doubt; see the notes after the results.", "structure": {"cell": {"a": 10.018, "b": 6.507, "c": 15.151, "beta": 97.69}, "sites": [["Mg", "2a", 0, 0, 0], ["Mg", "2a", 0.0149, 0, 0.2384], ["Mg", "2a", 0.0306, 0, 0.6177], ["Mg", "2a", 0.325, 0, 0.6473], ["Mg", "2a", 0.6539, 0, 0.9528], ["Mg", "2a", 0.7031, 0, 0.3264], ["Mo", "2a", 0.1957, 0, 0.4528], ["Mo", "2a", 0.2794, 0, 0.8861], ["Mo", "2a", 0.3583, 0, 0.2835], ["Mo", "2a", 0.5084, 0, 0.1117], ["Mo", "2a", 0.7361, 0, 0.5992], ["Mo", "2a", 0.8284, 0, 0.7847], ["Mo", "4b", 0.0609, 0.2517, 0.7842], ["Mo", "4b", 0.2594, 0.25, 0.114], ["Mo", "4b", 0.4594, 0.248, 0.4509], ["O", "2a", 0.0075, 0, 0.3689], ["O", "2a", 0.0226, 0, 0.8692], ["O", "2a", 0.1683, 0, 0.7302], ["O", "2a", 0.1839, 0, 0.1856], ["O", "2a", 0.3134, 0, 0.0275], ["O", "2a", 0.3901, 0, 0.5267], ["O", "2a", 0.4743, 0, 0.8487], ["O", "2a", 0.5349, 0, 0.3809], ["O", "2a", 0.6282, 0, 0.7121], ["O", "2a", 0.7017, 0, 0.1943], ["O", "2a", 0.8264, 0, 0.0435], ["O", "2a", 0.8817, 0, 0.5158], ["O", "4b", 0.0782, 0.2774, 0.0267], ["O", "4b", 0.1367, 0.2182, 0.5509], ["O", "4b", 0.2408, 0.3078, 0.8695], ["O", "4b", 0.2728, 0.2185, 0.3666], ["O", "4b", 0.3881, 0.292, 0.683], ["O", "4b", 0.4435, 0.2211, 0.2031]], "relaxed_in": "r²SCAN+U (U = 2.7 eV on Mo)", "starting_structure": "a calculated one from the Materials Project"}, "values": {"mean_charges_e": {"Mg": 1.75, "Mo": 1.89, "O": -1.38}, "charges_of_unlike_sites_e": {"Mo1": 1.85, "Mo2": 1.95, "Mo3": 1.91, "Mo4": 1.88, "Mo5": 1.96, "Mo6": 1.83, "Mo7": 1.86, "Mo8": 1.89, "Mo9": 1.9, "O1": -1.38, "O2": -1.37, "O3": -1.45, "O4": -1.4, "O5": -1.3, "O6": -1.37, "O7": -1.33, "O8": -1.39, "O9": -1.29, "O10": -1.38, "O11": -1.46, "O12": -1.37, "O13": -1.45, "O14": -1.4, "O15": -1.32, "O16": -1.37, "O17": -1.43, "O18": -1.39}, "mean_basin_volumes_Å3": {"Mg": 5.0, "Mo": 12.3, "O": 13.0}}, "ground_state": {"method": "r²SCAN+U", "program": "our DFT code", "energy_above_hull_meV_per_atom": 68, "magnetic_order": "antiferromagnetic"}, "notes_on_the_results": {"notes": ["The remaining notes are on the crystal's structure and ground state.", "The crystal's relaxation began in space group P1 with 42 atoms in the primitive cell, and ended within 0.03 Å of the higher symmetry of space group Cm.", "The crystal lies 68 meV per atom above another structure of this formula, one from the Materials Project in space group Fd-3m.", "A U works against bonds between atoms of Mo or W, and favours moments in their place. In this crystal, atoms of Mo or W have moments, and their polyhedra share edges or faces. Not all such neighbours really bond. But if these do, their moments, their couplings and the gap may be false, and a form with shorter bonds may be more stable. An oxide may also seem much more stable than it is: of 36 with such moments, the U lowered the energy above the hull in 28, and by over 100 meV per atom in 11."]}, "run_times": {"this_property": ["Our DFT code, r²SCAN+U single point with Bader charges (84 atoms, 48 k-points, spin-polarised): 12 min on 16 vCPUs (AMD EPYC)."]}}